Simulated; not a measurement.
{"property": "binding of a point defect to a dislocation", "host": "Si", "host_structure": "diamond-cubic", "dislocation": "90° Shockley partial", "burgers_vector": "1/6⟨112⟩, 2.22 Å long", "line": "⟨110⟩", "glide_plane": "{111}", "form": "glide set, with the double-period reconstruction", "defect": "interstitial Hf", "series": ["Interstitials at the 90° Shockley partial (double period) in Si, by defect", "Interstitial Hf at the dislocations of Si, by dislocation", "Interstitial Hf at the 90° Shockley partial (double period) in diamond-cubic elements, by host"], "definition": "The defect's energy in the perfect crystal less that at its best place found at the core, each over the same cell without it, so that a positive value means attraction. The defect is defined by the atoms added and removed, and may take any shape. The main value has the Fermi level at the middle of each method's own gap, and on each side the charge that HSE06 makes stable there, among those found. The cores' own bands keep their filling.", "cell": "A periodic cell of 576 atoms, 15.4 Å long along the line, has two straight dislocations of opposite sign, joined by a ribbon of intrinsic stacking fault. Each lies 19 Å from the nearest other, and the cell was strained to cancel its mean stress, except along the line. One dislocation takes the defect.", "method": "Plane-wave PAW DFT in our DFT code, at 0 K, with no vibrations or spin–orbit coupling. Every run has a cutoff of 330 eV (the middle of its fade, and below the program's default for many elements) and Gaussian smearing of 0.01 eV. r²SCAN relaxed the structures, at its own lattice. The values in HSE06 and a dielectric-dependent r²SCAN hybrid (8.5% exact exchange, which is 1/ε∞ in r²SCAN) are single points on those. Each supercell's energy follows our DFT code's search for lower electronic states, magnetic ones included. The reference is a perfect supercell of 576 atoms with the same length along the line. Forces are under 0.02 eV/Å, at the k-point (¼, ¼, ¼). Charged cells have Kumagai and Oba's correction, with r²SCAN's static permittivity (a mean of 11.7), and the two cells are aligned by the potential at the atoms farthest from the cores. A charge counts only where our own test finds its carriers bound to the defect, and not spread through the cell or along a core. A carrier that only a hybrid's own relaxation would trap is missed.", "search": "At the core the learned potential PET-MAD made 96 relaxations, from unlike hollows and other places and from random leaps. At each charge of the main search another learned potential relaxed 76 starts. In 136 more in all, the interstitial had changed places with a near atom. DFT relaxed 13 structures: the lowest of those, and at other charges its own lowest. The perfect crystal was searched likewise, with 6 in DFT.", "known_errors": "This kind of calculation missed its small check against measurements. In Si, r²SCAN binds neutral O 44% and neutral B 90% more strongly than measured, and neutral Au 53% more weakly, though measurements average over sites. A weaker check of sites, mostly against images of nitride alloys, passed with 9 of 10: in eight cases in GaN, AlN and diamond (four from one experiment) r²SCAN puts the solute on the observed side of the core, as its size alone would, and in GaN it picks the dislocation that gathers more Al, but not the one that gathers more Mg. Binding energies in other hosts, and the charge levels, are unchecked. In 15 repeats, a cell with 1.8 times the atoms changed r²SCAN's binding by 0.025 eV (3%) on average, and by up to 0.08 eV (20%) for a charged dopant in GaAs. In 5, a longer line changed it by 0.016 eV (1%) on average. In 29 random cases, two searches from different seeds, one twice as wide and neither with exchanges of atoms, gave main values within 0.05 eV in 25. For a vacancy and an interstitial in SiC they differed by 0.6 and 0.7 eV (19 and 66%). In 6 cases the energy at some charge differed by over 0.1 eV, so the other charges and the levels are less sure. On 67 bindings in 14 semiconductors, r²SCAN in VASP differed by 0.024 eV (2%) on average, and at most by 0.18 eV (43%), for Cu in InP. That leaves out five in which VASP ended in another spin state, and those in which it gave no value. In 58 tests of r²SCAN, PBEsol and RPBE on small cells, these settings gave forces within 0.5% of those at 600 eV with the default cores.", "doubts": ["Some of these results are doubtful; see the notes after them."], "charge": {"at_the_core": 1, "in_the_perfect_crystal": 1}, "binding_energy_eV": {"r²SCAN": 0.94, "HSE06": 0.98, "dielectric-dependent r²SCAN hybrid": 0.93}, "agreement": "All find attraction. They span 0.05 eV, or 5% of their mean size.", "by_charge": {"+3": {"r²SCAN at the core": "not calculated", "r²SCAN in the perfect crystal": "10 Si at 2.51–2.85 Å, 1.0 μB, and metastable, as freeing carriers to a band gains 0.13 eV"}, "+2": {"r²SCAN at the core": "10 Si at 2.55–3.01 Å, 0.0 μB", "r²SCAN in the perfect crystal": "10 Si at 2.47–2.87 Å, 0.0 μB", "binding_eV": {"r²SCAN": 0.96, "HSE06": 0.99}}, "+1": {"r²SCAN at the core": "10 Si at 2.57–2.99 Å, 1.0 μB", "r²SCAN in the perfect crystal": "10 Si at 2.51–2.80 Å, 3.0 μB", "binding_eV": {"r²SCAN": 0.94, "HSE06": 0.98}}, "0": {"r²SCAN at the core": "10 Si at 2.56–2.99 Å, 0.0 μB", "r²SCAN in the perfect crystal": "10 Si at 2.48–2.87 Å, 0.0 μB", "binding_eV": {"r²SCAN": 1.19, "HSE06": 1.25}}, "−1": {"r²SCAN at the core": "leaves electrons in a band", "r²SCAN in the perfect crystal": "10 Si at 2.48–2.82 Å, 1.0 μB"}, "−2": {"r²SCAN at the core": "leaves electrons in a band", "r²SCAN in the perfect crystal": "10 Si at 2.49–2.80 Å, 0.0 μB, and metastable, as freeing carriers to a band gains 0.16 eV"}}, "charge_levels": {"about": "Transitions between the charges that count, in eV above the perfect crystal's valence edge, so with no shallow, hydrogen-like ones. HSE06 has only the charges that r²SCAN makes stable, or nearly so, in or near its gap, at the core or in the crystal. The core's are given only within the window in which the clean core stays neutral, as judged by the clean array's bands and by opening a bond to trap two carriers.", "r²SCAN": {"crystal's_gap": 0.77, "in_the_perfect_crystal": {"+1/0": 0.63, "0/−1": 0.72}, "window": [0.07, 0.59], "at_the_core": {"+1/0": 0.38}, "binding_eV_with_the_Fermi_level_at_the_window's_ends": [0.94, 1.15]}, "HSE06": {"crystal's_gap": 1.15, "in_the_perfect_crystal": {"+3/+2": 0.07, "+2/+1": 0.25, "+1/0": 0.95, "0/−1": 1.1}, "window": [0.09, 0.97], "at_the_core": {"+2/+1": 0.27, "+1/0": 0.68}, "binding_eV_with_the_Fermi_level_at_the_window's_ends": [0.99, 1.25]}}, "by_place": {"about": "r²SCAN's binding at each unlike place that it relaxed, with the charge +1 there and in the perfect crystal.", "columns": ["x from the core's middle (Å)", "y", "the clean site's volume (% over the crystal's)", "nearest atoms", "binding (eV)"], "rows": [[-1.4, 1.1, 3.1, "10 Si at 2.57–2.99 Å, with 1 μB, for 3 in the crystal", 0.94], [1.6, 1.1, 2.0, "10 Si at 2.53–3.16 Å, with 1 μB, for 3 in the crystal", 0.7], [1.0, 1.8, 4.3, "9 Si at 2.48–3.09 Å, with 1 μB, for 3 in the crystal", 0.62], [-2.2, 1.8, 4.5, "10 Si at 2.54–3.07 Å, with 1 μB, for 3 in the crystal", 0.53], [1.1, 4.3, 4.8, "10 Si at 2.53–2.89 Å", 0.32]]}, "structures_in_r²SCAN": {"about": "Of the main states. Atoms are given in Å from the guest, with z along the line, and at the core y normal to {111}. The crystal's nearest neighbours are 2.36 Å apart. An interstitial's clean site is the six nearest atoms of the clean cell. A Löwdin charge depends on its basis, and suits only a comparison of the two places.", "clean_core": {"period_ang": 7.7, "in_7.70_ang_of_line": {"rings_of_3_4_5_or_7_atoms": {"5": 4, "7": 8}, "atoms_without_their_four_usual_neighbours": {}}, "shortest_and_longest_bonds_ang": {"Si–Si": [2.31, 2.46]}, "least_and_greatest_bond_angle_deg": [94, 134]}, "at_the_core": {"ang_from_the_core's_middle": 1.8, "side": "away from the extra half-plane (stretched)", "clean_site's_Voronoi_volume_percent_over_the_crystal's": 3.1, "electron's_potential_energy_at_the_clean_site_over_the_far_atoms'_eV": -0.17, "nearest_atoms": "10 Si at 2.57–2.99 Å", "host_atoms_that_moved_over_0.3_bonds": 0, "Lowdin_charge_e": 0.24, "moment_added_to_the_cell_muB": 1.0, "guest's_Hirshfeld_moment_muB": 0.3, "charge_correction_eV": 0.07, "atoms": ["Hf 0.00 0.00 0.00", "Si -2.51 -0.59 -0.04", "Si 0.74 -0.62 2.39", "Si 0.26 2.61 0.08", "Si 2.12 -1.59 0.63", "Si 2.07 -0.66 -1.69", "Si -1.06 -1.43 -2.16", "Si -2.15 1.83 0.00", "Si -1.55 -1.42 1.95", "Si 1.49 1.71 -1.87", "Si 1.40 1.72 2.01", "Si 0.96 -1.64 -3.47", "Si 1.54 -3.82 0.11"]}, "in_the_perfect_crystal": {"nearest_atoms": "10 Si at 2.51–2.80 Å", "host_atoms_that_moved_over_0.3_bonds": 0, "Lowdin_charge_e": 0.06, "moment_added_to_the_cell_muB": 3.0, "guest's_Hirshfeld_moment_muB": 0.8, "charge_correction_eV": 0.07, "atoms": ["Hf 0.00 0.00 0.00", "Si 1.19 -0.84 -2.05", "Si 1.19 -0.84 2.05", "Si -2.37 -0.84 0.00", "Si 0.00 2.51 0.00", "Si -2.29 1.62 0.00", "Si 1.15 1.62 -1.98", "Si 1.15 1.62 1.98", "Si -1.14 -1.62 -1.98", "Si -1.14 -1.62 1.98", "Si 2.29 -1.62 0.00"]}}, "notes_on_the_results": {"doubts": ["Our DFT code warned of changed_orbitals in r²SCAN."]}, "run_times": ["r²SCAN relaxation of the host alone in the dipole's cell, with a search for lower electronic states, in our DFT code (576 atoms): 339 s on 32 vCPUs (AMD EPYC).", "a search of a defect's sites and shapes, with the learned potential PET-MAD, 2 runs (576 atoms): 298 to 457 s each on 16 vCPUs (AMD EPYC).", "r²SCAN relaxation of the defect in the dipole's cell, with a search for lower electronic states, in our DFT code, 13 runs (577 atoms): 44 to 109 s each on one H100.", "relaxations with a learned potential, and not DFT, 20 runs (577 atoms): 6 to 19 s each on one shared H100.", "HSE06 single point of the defect in the dipole's cell, with a search for lower electronic states, in our DFT code, 3 runs (577 atoms): 57 to 64 s each on one H100.", "HSE06 single point of the host alone in the dipole's cell, with a search for lower electronic states, in our DFT code (576 atoms): 44 s on one H200.", "r²SCAN relaxation of carriers that the clean core traps, in the dipole's cell, with a search for lower electronic states, in our DFT code, 2 runs (576 atoms): 328 to 339 s each on 32 vCPUs (AMD EPYC).", "dielectric-dependent r²SCAN hybrid single point of the defect in the dipole's cell, with a search for lower electronic states, in our DFT code (577 atoms): 81 s on one H100.", "dielectric-dependent r²SCAN hybrid single point of the host alone in the dipole's cell, with a search for lower electronic states, in our DFT code (576 atoms): 54 s on one H200.", "r²SCAN relaxation of the host alone in the perfect supercell, with a search for lower electronic states, in our DFT code (576 atoms): 321 s on 32 vCPUs (AMD EPYC).", "r²SCAN relaxation of the defect in the perfect supercell, with a search for lower electronic states, in our DFT code, 6 runs (577 atoms): 48 to 166 s each on one H100.", "HSE06 single point of the defect in the perfect supercell, with a search for lower electronic states, in our DFT code, 6 runs (577 atoms): 71 to 604 s each on one H100.", "HSE06 single point of the host alone in the perfect supercell, with a search for lower electronic states, in our DFT code (576 atoms): 47 s on one H100.", "dielectric-dependent r²SCAN hybrid single point of the defect in the perfect supercell, with a search for lower electronic states, in our DFT code (577 atoms): 70 s on one H100.", "dielectric-dependent r²SCAN hybrid single point of the host alone in the perfect supercell, with a search for lower electronic states, in our DFT code (576 atoms): 56 s on one H200."]}